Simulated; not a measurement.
{"material": "W on InAlAs₂(001)", "family": "semiconductors under one contact", "design": {"semiconductor": "InAlAs2", "face": "(001)", "contact": "W"}, "name": "W on InAlAs₂(001)", "semiconductor": "InAlAs2", "semiconductor_face": "(001)", "contact": "W", "contact_structure": "bcc", "contact_space_group": "Im-3m", "spin": "none, so any magnetic order is left out", "terminating_element": null, "segregated_element": null, "method": "Periodic cells of alternating semiconductor and contact, each with two interfaces and its own orientation of the contact, which takes the strain. The learned potential PET-MAD chose each cell's endings and arrangement. Our DFT code then relaxed all but the semiconductor's middle in r²SCAN (PAW, 480 eV). A barrier joins r²SCAN's Fermi level to the bulk's HSE06 band edges through the electrostatic potential in that middle, with spin–orbit coupling in the valence edge. It and the interface energy are means of the cell's two interfaces. The interface energy is against the bulk semiconductor and the strained contact, whose strain energy is the learned potential's, at the chemical potentials given, which are in the middle of any range that is left free, and against the pure element for any added atoms. That with no reservoir has each cell at the potentials that favour it least, of those that the two crystals allow with the difference between the two mixed elements held as given. A relaxation has settled once its forces are under 0.12 eV/Å and the next step promises under 0.03 eV, or once they are under 0.35 eV/Å and two steps have gained under 0.03 eV.", "check_against_measurements": {"summary": "The calculated electron barriers were compared with 84 published values, for cleanly laid metals and a few silicides on 16 semiconductors, and their difference between two semiconductors under one contact was 0.42 eV off (root mean square), or 0.38 eV without two partly finished cases. Diamond, SiC, GaN and ZnO were then set aside, as their barriers had been 0.6 to 1.2 eV off in separate checks of changing the contact, and on the other eleven it was 0.30 eV off, against 0.58 eV for predicting none, with barriers that were 0.16 eV too low on average, and nearly 0.4 eV on ZnS, ZnTe and CdTe. The difference between two contacts on one III–V crystal was worse than predicting none, and so was that between two nitrides or other such compounds on Si or Ge. On Ge, counting a later comparison, six of the seven contacts that were calculated under 0.35 eV measure 0.49 to 0.60. The ordered alloys, InAs, GaSb, AlSb, AlP, BP, BAs, BeTe, CdSe, the polar faces of CdS, compound contacts on any of these but Si and Ge, hole barriers, interface energies and the effect of changing the face are unchecked.", "properties": {"electron barrier": {"bar": "missed, with an error in a change of 0.42 eV, against a bar of 0.40 and 1.50 for predicting no change, once two partly finished cases are counted", "least_change_taken_as_resolved": "0.45 eV"}}, "failed": {"a barrier's change between two contacts on one III–V crystal": "an error in a change of 0.22 eV, against a bar of 0.40 and 0.17 for predicting no change", "a barrier's change between two nitrides or other such compounds on Si or Ge": "an error in a change of 0.36 eV, against a bar of 0.40 and 0.26 for predicting no change"}}, "notes": ["arsenic's chemical potential is against its layers as r²SCAN relaxed them, which lie much further apart than in grey arsenic", "every interface is clean and at 0 K; the search lets the outer 3 to 4 Å of each crystal mix, which for a reactive metal can take up most or all of the contact, as that may be only 11 Å thick", "the search is short and can miss the lowest arrangement, and the barriers have no image lowering or band bending", "the k-mesh is shifted to leave out the zone's centre, so states at a band's very edge aren't sampled; a negative barrier means that the Fermi level lies in the band, and its size is rough", "VASP supplied the band edges' small steps from the k-mesh to the true extrema, and the spin–orbit shift", "the two mixed elements' chemical potentials differ as the energies of formation of InAs and AlAs do, or as nearly as the contact allows", "InAlAs₂ is an ordered crystal, which stands for the alloy with equal parts"], "caution": "Some of these results are doubtful; see the notes after them.", "electron_barrier_eV": 0.53, "hole_barrier_eV": 0.83, "hse06_band_gap_eV": 1.36, "interface_energy_J_per_m2": 2.1, "interface_energy_with_no_reservoir_J_per_m2": 2.2, "values_are": "means over the cells", "cells_without_a_result": 0, "barrier_standard_error_eV": 0.13, "barrier_standard_error_is": "from the difference between a cell's two interfaces", "chemical_potentials_against_the_elements_eV": {"In": -0.37, "Al": -0.85, "As": -0.37, "W": 0.0}, "cells": [{"contact_face": "(110)", "contact_strains_percent": [3.7, -2.3], "area_angstrom2": 86.3, "formula": "Al21As46In21W72", "electron_barrier_eV": 0.47, "hole_barrier_eV": 0.89, "interface_energy_J_per_m2": 1.98, "rough_electron_barriers_at_the_semiconductors_upper_and_lower_faces_from_the_field_in_its_middle_eV": [0.65, 0.29], "k_mesh": [4, 4, 1], "largest_force_eV_per_angstrom": 0.117, "relaxation_settled": true, "thickest_mixed_layer_angstrom": 0.0, "contact_atoms": 72, "contact_atoms_over_3.6_angstrom_from_the_semiconductors": 48, "structure_from_the_learned_potential": {"lattice_angstrom": [[4.156, 8.311, 0.0], [-8.311, 4.156, 0.0], [3.287, 0.544, 38.486]], "species": ["W", "W", "W", "W", "W", "W", "W", "W", "W", "W", "W", "W", "W", "W", "W", "W", "W", "W", "W", "W", "W", "W", "W", "W", "As", "As", "As", "As", "As", "As", "Al", "In", "In", "In", "In", "As", "As", "As", "As", "As", "In", "Al", "Al", "Al", "Al", "Al", "As", "As", "As", "As", "As", "In", "In", "In", "In", "In", "As", "As", "As", "As", "As", "Al", "Al", "Al", "Al", "Al", "As", "As", "As", "As", "As", "In", "In", "In", "In", "In", "As", "As", "As", "As", "As", "Al", "Al", "Al", "Al", "Al", "As", "As", "As", "As", "As", "In", "In", "In", "In", "In", "As", "As", "As", "As", "As", "Al", "Al", "In", "Al", "Al", "Al", "As", "As", "As", "As", "As", "W", "W", "W", "W", "W", "W", "W", "W", "W", "W", "W", "W", "W", "W", "W", "W", "W", "W", "W", "W", "W", "W", "W", "W", "W", "W", "W", "W", "W", "W", "W", "W", "W", "W", "W", "W", "W", "W", "W", "W", "W", "W", "W", "W", "W", "W", "W", "W"], "cartesian_positions_angstrom": [[-0.232, 2.982, -15.96], [-3.022, 4.356, -15.956], [-3.74, 9.884, -15.957], [-5.766, 5.715, -15.95], [-0.938, 8.492, -15.941], [-5.434, 2.96, -15.953], [0.092, 0.191, -15.938], [-3.352, 7.105, -15.94], [-2.674, 1.564, -15.914], [-0.581, 5.754, -15.907], [2.185, 4.342, -15.9], [1.837, 7.1, -15.881], [-1.668, 3.696, -13.788], [-2.353, 9.212, -13.806], [-6.849, 3.596, -13.792], [-1.238, 0.951, -13.744], [-7.161, 6.376, -13.751], [-4.723, 7.786, -13.728], [-4.093, 2.216, -13.747], [-1.93, 6.503, -13.671], [-4.394, 5.043, -13.663], [0.509, 7.774, -13.609], [0.803, 4.984, -13.614], [3.244, 6.453, -13.594], [-0.194, 3.207, -11.821], [-6.166, 4.981, -11.804], [-3.262, 3.515, -11.789], [-1.098, 8.568, -11.73], [-5.766, 8.836, -11.684], [2.187, 8.053, -11.64], [-0.357, 6.031, -11.49], [-3.111, 10.638, -11.252], [-3.278, 6.321, -11.212], [-2.274, 1.861, -9.863], [-6.381, 6.66, -9.784], [-0.321, 6.184, -8.83], [-4.036, 6.269, -8.657], [-3.755, 10.451, -8.624], [-0.148, 2.058, -8.354], [-0.407, 10.361, -8.677], [2.155, 6.32, -9.492], [-4.135, 4.064, -7.335], [-4.042, 8.328, -7.293], [0.066, -0.027, -7.124], [-0.057, 4.235, -7.232], [-0.076, 8.341, -7.354], [-6.154, 4.172, -5.88], [-6.198, 8.34, -5.982], [2.036, 8.27, -5.956], [-2.113, 4.174, -5.9], [-2.05, 8.293, -5.877], [-2.078, 10.389, -4.298], [-6.233, 6.233, -4.298], [2.078, 6.233, -4.298], [-2.078, 2.078, -4.298], [-2.078, 6.233, -4.298], [-4.156, 2.078, -2.695], [-4.156, 6.233, -2.695], [-4.156, 10.389, -2.695], [0.0, 2.078, -2.695], [0.0, 6.233, -2.695], [-4.156, 4.156, -1.348], [-4.156, 8.311, -1.348], [0.0, 0.0, -1.348], [0.0, 4.156, -1.348], [0.0, 8.311, -1.348], [-6.233, 4.156, 0.0], [-6.233, 8.311, 0.0], [2.078, 8.311, 0.0], [-2.078, 4.156, 0.0], [-2.078, 8.311, 0.0], [-2.078, 10.389, 1.603], [-6.233, 6.233, 1.603], [2.078, 6.233, 1.603], [-2.078, 2.078, 1.603], [-2.078, 6.233, 1.603], [-4.156, 2.078, 3.206], [-4.156, 6.233, 3.206], [-4.156, 10.389, 3.206], [0.0, 2.078, 3.206], [0.0, 6.233, 3.206], [-4.156, 4.156, 4.554], [-4.156, 8.311, 4.554], [0.0, 0.0, 4.554], [0.0, 4.156, 4.554], [0.0, 8.311, 4.554], [-6.242, 4.167, 5.96], [-6.226, 8.229, 5.926], [2.104, 8.405, 5.9], [-2.108, 4.197, 5.869], [-2.076, 8.363, 5.885], [2.374, 6.265, 7.356], [-2.253, 6.281, 7.462], [-2.204, 2.193, 7.516], [-2.096, 10.411, 7.577], [-6.187, 6.182, 7.681], [0.09, 6.354, 8.612], [-4.097, 9.498, 8.946], [-0.168, 2.2, 9.154], [-4.116, 5.765, 9.285], [-4.175, 2.132, 9.294], [0.215, 4.442, 9.992], [0.045, 8.184, 10.112], [-3.805, 10.69, 11.173], [-3.944, 3.771, 11.206], [-0.913, 1.948, 11.499], [-4.226, 6.707, 11.508], [-1.579, 4.862, 11.591], [1.905, 7.862, 11.61], [-6.645, 4.847, 11.624], [2.013, 4.421, 11.701], [-1.78, 8.177, 11.712], [2.656, 6.258, 13.523], [-2.455, 6.302, 13.53], [-4.897, 4.9, 13.576], [-0.006, 7.687, 13.582], [0.23, 4.855, 13.593], [-2.192, 3.411, 13.604], [0.682, 2.111, 13.626], [-0.421, 10.436, 13.639], [-2.888, 9.104, 13.714], [-3.208, 11.783, 13.731], [2.388, 9.112, 13.736], [-5.218, 7.656, 13.763], [-1.117, 5.583, 15.809], [1.316, 6.964, 15.831], [-1.462, 8.337, 15.839], [-1.786, 11.132, 15.848], [-3.522, 4.212, 15.844], [1.651, 4.209, 15.86], [0.946, 9.739, 15.856], [-0.76, 2.823, 15.858], [-6.292, 5.582, 15.872], [-3.865, 6.956, 15.887], [3.745, 8.351, 15.891], [-4.249, 9.744, 15.907], [-2.489, 6.275, 18.081], [-0.422, 10.428, 18.084], [-2.84, 9.051, 18.093], [-5.268, 7.659, 18.098], [-4.92, 4.886, 18.089], [-3.184, 11.819, 18.101], [2.692, 6.277, 18.089], [0.271, 4.896, 18.085], [0.621, 2.123, 18.088], [2.347, 9.046, 18.092], [-0.072, 7.658, 18.082], [-2.15, 3.505, 18.075], [-3.88, 6.97, 20.324], [-1.81, 11.121, 20.339], [-4.227, 9.745, 20.334], [1.657, 4.199, 20.328], [-6.31, 5.58, 20.326], [3.741, 8.352, 20.333], [1.315, 6.97, 20.33], [-1.113, 5.58, 20.319], [-0.765, 2.807, 20.318], [0.965, 9.739, 20.322], [-1.457, 8.349, 20.324], [-3.539, 4.195, 20.314]]}, "structure_relaxed_in_r2scan": {"lattice_angstrom": [[4.156, 8.311, 0.0], [-8.311, 4.156, 0.0], [3.298, 0.553, 38.454]], "species": ["W", "W", "W", "W", "W", "W", "W", "W", "W", "W", "W", "W", "W", "W", "W", "W", "W", "W", "W", "W", "W", "W", "W", "W", "As", "As", "As", "As", "As", "As", "Al", "In", "In", "In", "In", "As", "As", "As", "As", "As", "In", "Al", "Al", "Al", "Al", "Al", "As", "As", "As", "As", "As", "In", "In", "In", "In", "In", "As", "As", "As", "As", "As", "Al", "Al", "Al", "Al", "Al", "As", "As", "As", "As", "As", "In", "In", "In", "In", "In", "As", "As", "As", "As", "As", "Al", "Al", "Al", "Al", "Al", "As", "As", "As", "As", "As", "In", "In", "In", "In", "In", "As", "As", "As", "As", "As", "Al", "Al", "In", "Al", "Al", "Al", "As", "As", "As", "As", "As", "W", "W", "W", "W", "W", "W", "W", "W", "W", "W", "W", "W", "W", "W", "W", "W", "W", "W", "W", "W", "W", "W", "W", "W", "W", "W", "W", "W", "W", "W", "W", "W", "W", "W", "W", "W", "W", "W", "W", "W", "W", "W", "W", "W", "W", "W", "W", "W"], "cartesian_positions_angstrom": [[-0.242, 2.966, -15.954], [-3.029, 4.332, -15.955], [-3.741, 9.868, -15.935], [-5.777, 5.708, -15.949], [-0.946, 8.466, -15.921], [-5.444, 2.94, -15.949], [0.088, 0.168, -15.93], [-3.36, 7.084, -15.931], [-2.679, 1.543, -15.925], [-0.586, 5.72, -15.909], [2.177, 4.32, -15.902], [1.829, 7.078, -15.88], [-1.69, 3.649, -13.799], [-2.344, 9.18, -13.773], [-6.86, 3.573, -13.784], [-1.254, 0.938, -13.759], [-7.174, 6.358, -13.783], [-4.73, 7.78, -13.724], [-4.097, 2.204, -13.76], [-1.941, 6.461, -13.701], [-4.413, 5.01, -13.692], [0.497, 7.777, -13.639], [0.8, 4.963, -13.611], [3.219, 6.449, -13.627], [-0.217, 3.125, -11.835], [-6.202, 4.999, -11.812], [-3.329, 3.566, -11.797], [-1.026, 8.605, -11.699], [-5.744, 8.787, -11.644], [2.161, 8.04, -11.641], [-0.473, 5.972, -11.474], [-3.162, 10.594, -11.286], [-3.346, 6.495, -11.283], [-2.251, 1.864, -9.925], [-6.379, 6.614, -9.724], [-0.313, 6.177, -8.812], [-3.996, 6.286, -8.685], [-3.749, 10.453, -8.625], [-0.169, 2.06, -8.318], [-0.366, 10.368, -8.681], [2.156, 6.322, -9.502], [-4.122, 4.07, -7.338], [-4.05, 8.33, -7.294], [0.075, -0.036, -7.117], [-0.041, 4.236, -7.21], [-0.068, 8.351, -7.346], [-6.14, 4.173, -5.873], [-6.187, 8.337, -5.962], [2.041, 8.273, -5.943], [-2.107, 4.178, -5.888], [-2.051, 8.296, -5.874], [-2.078, 10.389, -4.298], [-6.233, 6.233, -4.298], [2.078, 6.233, -4.298], [-2.078, 2.078, -4.298], [-2.078, 6.233, -4.298], [-4.156, 2.078, -2.695], [-4.156, 6.233, -2.695], [-4.156, 10.389, -2.695], [0.0, 2.078, -2.695], [0.0, 6.233, -2.695], [-4.156, 4.156, -1.348], [-4.156, 8.311, -1.348], [0.0, 0.0, -1.348], [0.0, 4.156, -1.348], [0.0, 8.311, -1.348], [-6.233, 4.156, 0.0], [-6.233, 8.311, 0.0], [2.078, 8.311, 0.0], [-2.078, 4.156, 0.0], [-2.078, 8.311, 0.0], [-2.078, 10.389, 1.603], [-6.233, 6.233, 1.603], [2.078, 6.233, 1.603], [-2.078, 2.078, 1.603], [-2.078, 6.233, 1.603], [-4.156, 2.078, 3.206], [-4.156, 6.233, 3.206], [-4.156, 10.389, 3.206], [0.0, 2.078, 3.206], [0.0, 6.233, 3.206], [-4.156, 4.156, 4.554], [-4.156, 8.311, 4.554], [0.0, 0.0, 4.554], [0.0, 4.156, 4.554], [0.0, 8.311, 4.554], [-6.24, 4.178, 5.952], [-6.226, 8.249, 5.924], [2.102, 8.431, 5.889], [-2.108, 4.208, 5.869], [-2.075, 8.374, 5.886], [2.371, 6.297, 7.354], [-2.262, 6.29, 7.472], [-2.196, 2.207, 7.533], [-2.098, 10.428, 7.592], [-6.169, 6.199, 7.676], [0.086, 6.382, 8.596], [-4.108, 9.51, 8.939], [-0.14, 2.234, 9.144], [-4.116, 5.745, 9.293], [-4.175, 2.138, 9.301], [0.242, 4.476, 9.976], [0.013, 8.19, 10.125], [-3.802, 10.634, 11.211], [-3.921, 3.785, 11.238], [-0.914, 1.93, 11.485], [-4.254, 6.702, 11.509], [-1.54, 4.845, 11.586], [1.88, 7.846, 11.614], [-6.657, 4.868, 11.598], [2.018, 4.402, 11.685], [-1.842, 8.132, 11.675], [2.659, 6.268, 13.555], [-2.468, 6.26, 13.542], [-4.911, 4.873, 13.587], [-0.018, 7.689, 13.568], [0.235, 4.833, 13.591], [-2.176, 3.404, 13.617], [0.675, 2.082, 13.628], [-0.416, 10.436, 13.652], [-2.87, 9.091, 13.708], [-3.191, 11.776, 13.712], [2.378, 9.101, 13.72], [-5.236, 7.665, 13.764], [-1.107, 5.58, 15.801], [1.304, 6.954, 15.813], [-1.465, 8.323, 15.822], [-1.783, 11.113, 15.839], [-3.523, 4.198, 15.823], [1.66, 4.2, 15.848], [0.952, 9.72, 15.836], [-0.757, 2.816, 15.838], [-6.293, 5.575, 15.847], [-3.86, 6.945, 15.872], [3.748, 8.339, 15.869], [-4.244, 9.737, 15.888], [-2.485, 6.262, 18.062], [-0.42, 10.414, 18.062], [-2.835, 9.037, 18.074], [-5.265, 7.644, 18.073], [-4.918, 4.87, 18.075], [-3.181, 11.813, 18.084], [2.697, 6.266, 18.07], [0.27, 4.88, 18.066], [0.627, 2.112, 18.064], [2.352, 9.031, 18.073], [-0.065, 7.647, 18.068], [-2.151, 3.488, 18.054], [-3.873, 6.955, 20.296], [-1.803, 11.104, 20.316], [-4.225, 9.73, 20.305], [1.661, 4.187, 20.296], [-6.305, 5.57, 20.31], [3.745, 8.339, 20.302], [1.318, 6.958, 20.307], [-1.108, 5.567, 20.283], [-0.769, 2.791, 20.298], [0.968, 9.726, 20.312], [-1.454, 8.339, 20.298], [-3.537, 4.183, 20.288]]}}, {"contact_face": "(110)", "contact_strains_percent": [1.6, -4.2], "area_angstrom2": 103.6, "formula": "Al25As54In26W90", "electron_barrier_eV": 0.41, "hole_barrier_eV": 0.95, "interface_energy_J_per_m2": 2.09, "rough_electron_barriers_at_the_semiconductors_upper_and_lower_faces_from_the_field_in_its_middle_eV": [0.81, 0.0], "k_mesh": [4, 2, 1], "largest_force_eV_per_angstrom": 0.07, "relaxation_settled": true, "thickest_mixed_layer_angstrom": 0.0, "contact_atoms": 90, "contact_atoms_over_3.6_angstrom_from_the_semiconductors": 60, "structure_from_the_learned_potential": {"lattice_angstrom": [[-8.311, 0.0, 0.0], [-4.156, -12.467, 0.0], [-3.344, 1.94, 38.538]], "species": ["W", "W", "W", "W", "W", "W", "W", "W", "W", "W", "W", "W", "W", "W", "W", "W", "W", "W", "W", "W", "W", "W", "W", "W", "W", "W", "W", "W", "W", "W", "As", "As", "As", "As", "As", "As", "Al", "In", "In", "In", "In", "In", "As", "As", "As", "As", "As", "As", "In", "In", "Al", "Al", "Al", "Al", "Al", "Al", "As", "As", "As", "As", "As", "As", "In", "In", "In", "In", "In", "In", "As", "As", "As", "As", "As", "As", "Al", "Al", "Al", "Al", "Al", "Al", "As", "As", "As", "As", "As", "As", "In", "In", "In", "In", "In", "In", "As", "As", "As", "As", "As", "As", "Al", "Al", "Al", "Al", "Al", "Al", "As", "As", "As", "As", "As", "As", "In", "In", "In", "In", "In", "In", "As", "As", "As", "As", "As", "As", "Al", "Al", "Al", "In", "Al", "Al", "Al", "As", "As", "As", "As", "As", "As", "W", "W", "W", "W", "W", "W", "W", "W", "W", "W", "W", "W", "W", "W", "W", "W", "W", "W", "W", "W", "W", "W", "W", "W", "W", "W", "W", "W", "W", "W", "W", "W", "W", "W", "W", "W", "W", "W", "W", "W", "W", "W", "W", "W", "W", "W", "W", "W", "W", "W", "W", "W", "W", "W", "W", "W", "W", "W", "W", "W"], "cartesian_positions_angstrom": [[-3.945, -4.741, -15.901], [-4.56, -11.401, -15.928], [-3.129, -7.245, -15.908], [-1.753, -3.091, -15.879], [-5.368, -8.91, -15.912], [-2.6, -0.608, -15.912], [-8.419, -8.083, -15.897], [-7.839, -1.448, -15.91], [-4.803, -2.251, -15.887], [-9.215, -5.563, -15.868], [-7.6, -10.587, -15.901], [-10.642, -9.739, -15.875], [-6.182, -6.417, -15.878], [-7.007, -3.932, -15.864], [-9.808, -12.224, -15.898], [-5.449, -4.324, -13.671], [-11.382, -11.831, -13.683], [-6.933, -8.542, -13.736], [-3.27, -2.658, -13.578], [-1.026, -1.003, -13.704], [-4.618, -6.814, -13.685], [-3.835, -9.33, -13.649], [-9.907, -7.615, -13.659], [-2.447, -5.188, -13.636], [-6.097, -10.998, -13.651], [-8.546, -3.474, -13.534], [-4.138, -0.168, -13.658], [-7.68, -6.022, -13.582], [-9.145, -10.153, -13.568], [-6.312, -1.826, -13.634], [-6.123, -7.29, -11.736], [-7.059, -4.416, -11.621], [-9.957, -12.364, -11.647], [-1.953, -3.698, -11.586], [-10.523, -9.024, -11.609], [-2.469, -0.459, -11.724], [-7.953, -1.668, -11.485], [-7.428, -9.871, -11.248], [-4.546, -10.846, -11.289], [-4.898, -2.695, -11.21], [-10.633, -6.366, -10.96], [-6.396, -6.038, -9.46], [-7.934, -2.005, -8.8], [-3.954, -6.194, -8.688], [-8.781, -6.236, -8.644], [-4.372, -10.443, -8.606], [-7.819, -10.321, -8.588], [-4.506, -2.146, -8.579], [-2.103, -1.981, -9.426], [-10.228, -10.591, -9.382], [-8.331, -8.233, -7.235], [-8.335, -4.145, -7.341], [-4.162, -8.266, -7.302], [-4.135, -4.202, -7.21], [-4.101, 0.006, -7.28], [0.049, -0.042, -7.274], [-10.417, -8.342, -5.919], [-2.053, -4.11, -5.911], [-6.228, -8.282, -5.927], [-6.265, -4.18, -5.941], [-10.342, -12.443, -5.93], [-6.191, -12.51, -5.924], [-10.389, -10.389, -4.298], [-2.078, -6.233, -4.298], [-6.233, -10.389, -4.298], [-6.233, -6.233, -4.298], [-6.233, -2.078, -4.298], [-2.078, -2.078, -4.298], [-8.311, -10.389, -2.695], [-8.311, -6.233, -2.695], [-4.156, -10.389, -2.695], [-4.156, -6.233, -2.695], [-4.156, -2.078, -2.695], [-8.311, -2.078, -2.695], [-8.311, -8.311, -1.348], [-8.311, -4.156, -1.348], [-4.156, -8.311, -1.348], [-4.156, -4.156, -1.348], [-4.156, 0.0, -1.348], [0.0, 0.0, -1.348], [-10.389, -8.311, 0.0], [-2.078, -4.156, 0.0], [-6.233, -8.311, 0.0], [-6.233, -4.156, 0.0], [-10.389, -12.467, 0.0], [-6.233, -12.467, 0.0], [-10.389, -10.389, 1.603], [-2.078, -6.233, 1.603], [-6.233, -10.389, 1.603], [-6.233, -6.233, 1.603], [-6.233, -2.078, 1.603], [-2.078, -2.078, 1.603], [-8.311, -10.389, 3.206], [-8.311, -6.233, 3.206], [-4.156, -10.389, 3.206], [-4.156, -6.233, 3.206], [-4.156, -2.078, 3.206], [-8.311, -2.078, 3.206], [-8.311, -8.311, 4.554], [-8.311, -4.156, 4.554], [-4.156, -8.311, 4.554], [-4.156, -4.156, 4.554], [-4.156, 0.0, 4.554], [0.0, 0.0, 4.554], [-10.382, -8.281, 5.948], [-2.091, -4.207, 5.926], [-6.241, -8.312, 5.953], [-6.235, -4.118, 5.858], [-10.383, -12.549, 5.839], [-6.231, -12.428, 5.912], [-10.295, -10.472, 7.37], [-6.285, -6.156, 7.459], [-2.096, -2.079, 7.479], [-6.246, -2.098, 7.553], [-6.351, -10.378, 7.601], [-10.336, -6.238, 7.651], [-4.063, -10.716, 8.906], [-4.146, -1.515, 9.031], [-8.362, -2.666, 9.041], [-4.278, -6.016, 9.126], [-8.204, -6.336, 9.241], [-8.439, -10.27, 9.252], [-8.268, -0.473, 9.882], [-4.128, -3.706, 9.904], [-8.297, -8.279, 10.816], [-11.434, -9.919, 11.193], [-8.224, -5.165, 11.417], [-5.051, -6.417, 11.453], [-8.413, -11.392, 11.444], [-5.988, -9.065, 11.527], [-10.561, -7.198, 11.567], [-5.999, -3.735, 11.557], [-2.362, -3.619, 11.641], [-6.476, -0.494, 11.654], [-1.624, -0.162, 11.694], [-7.868, -9.462, 13.485], [-8.716, -6.97, 13.513], [-4.243, -3.642, 13.549], [-4.888, -10.306, 13.567], [-10.117, -11.104, 13.568], [-7.288, -2.802, 13.566], [-6.482, -5.35, 13.582], [-2.036, -1.973, 13.587], [-3.409, -6.135, 13.609], [-8.164, -0.323, 13.623], [-5.058, -1.15, 13.638], [-9.465, -4.455, 13.672], [-7.108, -11.968, 13.684], [-10.946, -8.663, 13.689], [-5.636, -7.758, 13.696], [-5.798, -3.231, 15.83], [-9.392, -9.044, 15.835], [-6.359, -9.879, 15.84], [-6.617, -0.74, 15.85], [-7.186, -7.392, 15.849], [-10.208, -6.55, 15.856], [-11.627, -10.727, 15.855], [-2.738, -4.056, 15.867], [-4.948, -5.703, 15.861], [-8.836, -2.393, 15.865], [-7.989, -4.894, 15.866], [-3.572, -1.579, 15.873], [-8.583, -11.529, 15.873], [-4.127, -8.221, 15.876], [-5.525, -12.373, 15.882], [-9.529, -4.475, 18.125], [-3.437, -6.136, 18.121], [-5.659, -7.801, 18.115], [-8.151, -0.323, 18.126], [-2.053, -1.984, 18.122], [-4.267, -3.644, 18.125], [-6.481, -5.303, 18.113], [-8.704, -6.971, 18.115], [-10.921, -8.631, 18.114], [-4.83, -10.295, 18.119], [-7.044, -11.955, 18.124], [-5.104, -1.158, 18.12], [-7.314, -2.81, 18.117], [-7.876, -9.462, 18.112], [-10.094, -11.126, 18.111], [-2.744, -4.056, 20.393], [-4.963, -5.721, 20.389], [-7.182, -7.382, 20.377], [-5.52, -12.374, 20.396], [-3.577, -1.569, 20.39], [-5.789, -3.224, 20.394], [-8.007, -4.888, 20.383], [-10.229, -6.552, 20.383], [-4.138, -8.216, 20.381], [-6.353, -9.875, 20.379], [-8.57, -11.547, 20.377], [-6.626, -0.735, 20.386], [-8.84, -2.399, 20.395], [-9.403, -9.05, 20.38], [-11.619, -10.711, 20.376]]}, "structure_relaxed_in_r2scan": {"lattice_angstrom": [[-8.311, 0.0, 0.0], [-4.156, -12.467, 0.0], [-3.371, 1.935, 38.597]], "species": ["W", "W", "W", "W", "W", "W", "W", "W", "W", "W", "W", "W", "W", "W", "W", "W", "W", "W", "W", "W", "W", "W", "W", "W", "W", "W", "W", "W", "W", "W", "As", "As", "As", "As", "As", "As", "Al", "In", "In", "In", "In", "In", "As", "As", "As", "As", "As", "As", "In", "In", "Al", "Al", "Al", "Al", "Al", "Al", "As", "As", "As", "As", "As", "As", "In", "In", "In", "In", "In", "In", "As", "As", "As", "As", "As", "As", "Al", "Al", "Al", "Al", "Al", "Al", "As", "As", "As", "As", "As", "As", "In", "In", "In", "In", "In", "In", "As", "As", "As", "As", "As", "As", "Al", "Al", "Al", "Al", "Al", "Al", "As", "As", "As", "As", "As", "As", "In", "In", "In", "In", "In", "In", "As", "As", "As", "As", "As", "As", "Al", "Al", "Al", "In", "Al", "Al", "Al", "As", "As", "As", "As", "As", "As", "W", "W", "W", "W", "W", "W", "W", "W", "W", "W", "W", "W", "W", "W", "W", "W", "W", "W", "W", "W", "W", "W", "W", "W", "W", "W", "W", "W", "W", "W", "W", "W", "W", "W", "W", "W", "W", "W", "W", "W", "W", "W", "W", "W", "W", "W", "W", "W", "W", "W", "W", "W", "W", "W", "W", "W", "W", "W", "W", "W"], "cartesian_positions_angstrom": [[-3.922, -4.74, -15.955], [-4.54, -11.403, -15.953], [-3.108, -7.24, -15.952], [-1.715, -3.072, -15.919], [-5.34, -8.902, -15.955], [-2.571, -0.606, -15.929], [-8.395, -8.079, -15.936], [-7.811, -1.44, -15.929], [-4.774, -2.236, -15.93], [-9.19, -5.558, -15.931], [-7.575, -10.589, -15.928], [-10.616, -9.743, -15.927], [-6.156, -6.41, -15.932], [-6.975, -3.923, -15.922], [-9.779, -12.215, -15.93], [-5.442, -4.318, -13.729], [-11.326, -11.842, -13.719], [-6.882, -8.514, -13.76], [-3.25, -2.686, -13.663], [-1.006, -0.993, -13.684], [-4.624, -6.818, -13.697], [-3.789, -9.327, -13.706], [-9.873, -7.612, -13.728], [-2.432, -5.195, -13.708], [-6.036, -10.97, -13.713], [-8.54, -3.518, -13.577], [-4.09, -0.17, -13.602], [-7.662, -6.026, -13.686], [-9.103, -10.123, -13.632], [-6.288, -1.83, -13.709], [-6.132, -7.326, -11.713], [-6.982, -4.47, -11.656], [-9.978, -12.338, -11.638], [-1.967, -3.73, -11.622], [-10.487, -8.946, -11.627], [-2.391, -0.385, -11.66], [-7.873, -1.755, -11.502], [-7.462, -9.932, -11.288], [-4.534, -10.726, -11.337], [-4.846, -2.609, -11.301], [-11.372, -6.356, -11.21], [-6.516, -6.122, -9.426], [-7.928, -2.055, -8.795], [-4.035, -6.193, -8.668], [-8.9, -6.243, -8.617], [-4.359, -10.462, -8.64], [-7.804, -10.303, -8.571], [-4.522, -2.115, -8.608], [-2.096, -2.058, -9.458], [-10.203, -10.533, -9.438], [-8.334, -8.198, -7.227], [-8.354, -4.213, -7.321], [-4.162, -8.298, -7.303], [-4.168, -4.155, -7.222], [-4.095, 0.013, -7.281], [0.056, -0.066, -7.295], [-10.423, -8.341, -5.904], [-2.084, -4.117, -5.901], [-6.224, -8.292, -5.913], [-6.279, -4.17, -5.92], [-10.341, -12.449, -5.924], [-6.181, -12.502, -5.921], [-10.389, -10.389, -4.298], [-2.078, -6.233, -4.298], [-6.233, -10.389, -4.298], [-6.233, -6.233, -4.298], [-6.233, -2.078, -4.298], [-2.078, -2.078, -4.298], [-8.311, -10.389, -2.695], [-8.311, -6.233, -2.695], [-4.156, -10.389, -2.695], [-4.156, -6.233, -2.695], [-4.156, -2.078, -2.695], [-8.311, -2.078, -2.695], [-8.311, -8.311, -1.348], [-8.311, -4.156, -1.348], [-4.156, -8.311, -1.348], [-4.156, -4.156, -1.348], [-4.156, 0.0, -1.348], [0.0, 0.0, -1.348], [-10.389, -8.311, 0.0], [-2.078, -4.156, 0.0], [-6.233, -8.311, 0.0], [-6.233, -4.156, 0.0], [-10.389, -12.467, 0.0], [-6.233, -12.467, 0.0], [-10.389, -10.389, 1.603], [-2.078, -6.233, 1.603], [-6.233, -10.389, 1.603], [-6.233, -6.233, 1.603], [-6.233, -2.078, 1.603], [-2.078, -2.078, 1.603], [-8.311, -10.389, 3.206], [-8.311, -6.233, 3.206], [-4.156, -10.389, 3.206], [-4.156, -6.233, 3.206], [-4.156, -2.078, 3.206], [-8.311, -2.078, 3.206], [-8.311, -8.311, 4.554], [-8.311, -4.156, 4.554], [-4.156, -8.311, 4.554], [-4.156, -4.156, 4.554], [-4.156, 0.0, 4.554], [0.0, 0.0, 4.554], [-10.378, -8.281, 5.95], [-2.091, -4.215, 5.91], [-6.244, -8.306, 5.953], [-6.235, -4.122, 5.852], [-10.381, -12.523, 5.836], [-6.229, -12.409, 5.9], [-10.274, -10.461, 7.408], [-6.312, -6.153, 7.479], [-2.087, -2.074, 7.442], [-6.24, -2.084, 7.526], [-6.352, -10.368, 7.62], [-10.338, -6.235, 7.664], [-4.052, -10.675, 8.926], [-4.131, -1.534, 8.988], [-8.358, -2.631, 8.992], [-4.288, -6.033, 9.12], [-8.227, -6.315, 9.285], [-8.423, -10.268, 9.3], [-8.289, -0.448, 9.854], [-4.142, -3.716, 9.864], [-8.296, -8.27, 10.871], [-11.398, -9.932, 11.222], [-8.211, -5.095, 11.429], [-5.085, -6.452, 11.45], [-8.428, -11.47, 11.454], [-5.989, -9.085, 11.556], [-10.556, -7.2, 11.571], [-5.974, -3.72, 11.575], [-2.447, -3.711, 11.649], [-6.495, -0.52, 11.637], [-1.635, -0.207, 11.663], [-7.873, -9.45, 13.513], [-8.706, -6.977, 13.522], [-4.241, -3.641, 13.579], [-4.876, -10.289, 13.567], [-10.113, -11.112, 13.584], [-7.306, -2.806, 13.583], [-6.485, -5.345, 13.604], [-2.06, -1.98, 13.604], [-3.405, -6.139, 13.592], [-8.192, -0.318, 13.608], [-5.076, -1.143, 13.649], [-9.479, -4.43, 13.675], [-7.09, -11.983, 13.682], [-10.949, -8.661, 13.695], [-5.638, -7.76, 13.706], [-5.802, -3.22, 15.844], [-9.396, -9.038, 15.85], [-6.364, -9.881, 15.846], [-6.622, -0.742, 15.857], [-7.192, -7.394, 15.867], [-10.214, -6.545, 15.852], [-11.626, -10.736, 15.864], [-2.744, -4.063, 15.873], [-4.952, -5.692, 15.871], [-8.846, -2.38, 15.874], [-7.988, -4.89, 15.867], [-3.571, -1.58, 15.883], [-8.589, -11.531, 15.872], [-4.132, -8.217, 15.873], [-5.524, -12.361, 15.877], [-9.53, -4.475, 18.132], [-3.439, -6.139, 18.122], [-5.662, -7.796, 18.128], [-8.153, -0.322, 18.138], [-2.051, -1.982, 18.132], [-4.266, -3.646, 18.136], [-6.485, -5.302, 18.126], [-8.707, -6.97, 18.125], [-10.924, -8.63, 18.126], [-4.832, -10.289, 18.126], [-7.045, -11.955, 18.131], [-5.103, -1.152, 18.126], [-7.314, -2.812, 18.125], [-7.878, -9.462, 18.129], [-10.095, -11.123, 18.124], [-2.748, -4.061, 20.402], [-4.965, -5.725, 20.401], [-7.184, -7.385, 20.393], [-5.52, -12.369, 20.412], [-3.576, -1.561, 20.401], [-5.789, -3.223, 20.395], [-8.011, -4.888, 20.391], [-10.23, -6.558, 20.395], [-4.133, -8.218, 20.397], [-6.352, -9.88, 20.396], [-8.568, -11.54, 20.394], [-6.623, -0.733, 20.394], [-8.84, -2.394, 20.4], [-9.402, -9.052, 20.397], [-11.616, -10.707, 20.4]]}}, {"contact_face": "(100)", "contact_strains_percent": [-2.3, -2.3], "area_angstrom2": 86.3, "formula": "Al18As41In22W72", "electron_barrier_eV": 0.65, "hole_barrier_eV": 0.71, "interface_energy_J_per_m2": 2.18, "rough_electron_barriers_at_the_semiconductors_upper_and_lower_faces_from_the_field_in_its_middle_eV": [0.82, 0.47], "depth_of_the_deepest_atom_whose_bonding_differs_from_the_bulks_angstrom": 4.3, "k_mesh": [4, 4, 1], "largest_force_eV_per_angstrom": 0.127, "relaxation_settled": true, "thickest_mixed_layer_angstrom": 0.0, "contact_atoms": 72, "contact_atoms_over_3.6_angstrom_from_the_semiconductors": 37, "structure_from_the_learned_potential": {"lattice_angstrom": [[4.156, 8.311, 0.0], [-8.311, 4.156, 0.0], [-0.235, -3.114, 36.15]], "species": ["W", "W", "W", "W", "W", "W", "W", "W", "W", "W", "W", "W", "W", "W", "W", "W", "W", "W", "W", "W", "W", "W", "W", "W", "W", "W", "W", "As", "As", "As", "As", "As", "In", "In", "In", "In", "In", "In", "As", "As", "As", "As", "As", "In", "Al", "Al", "Al", "Al", "Al", "As", "As", "As", "As", "As", "In", "In", "In", "In", "In", "As", "As", "As", "As", "As", "Al", "Al", "Al", "Al", "Al", "As", "As", "As", "As", "As", "In", "In", "In", "In", "In", "As", "As", "As", "As", "As", "Al", "Al", "Al", "Al", "Al", "As", "As", "As", "As", "As", "In", "In", "In", "In", "In", "Al", "As", "As", "Al", "Al", "As", "As", "As", "As", "W", "W", "W", "W", "W", "W", "W", "W", "W", "W", "W", "W", "W", "W", "W", "W", "W", "W", "W", "W", "W", "W", "W", "W", "W", "W", "W", "W", "W", "W", "W", "W", "W", "W", "W", "W", "W", "W", "W", "W", "W", "W", "W", "W", "W"], "cartesian_positions_angstrom": [[-5.932, 7.947, -16.641], [-4.546, 3.789, -16.634], [1.0, 7.949, -16.622], [-7.316, 5.174, -16.624], [-0.385, 5.176, -16.634], [-1.772, 2.4, -16.624], [-1.774, 9.333, -16.624], [-3.161, 6.564, -16.627], [-4.547, 10.718, -16.608], [-2.457, 4.48, -15.064], [-6.624, 3.104, -15.022], [-1.076, 0.338, -15.011], [-1.078, 7.247, -15.035], [-3.861, 8.641, -15.021], [0.297, 3.094, -15.012], [-3.846, 1.72, -14.992], [-5.24, 5.872, -15.01], [1.686, 5.872, -14.989], [-4.501, 3.823, -13.414], [-7.299, 5.166, -13.43], [-1.761, 2.462, -13.398], [-1.784, 9.331, -13.432], [-0.444, 5.152, -13.436], [0.997, 7.945, -13.402], [-5.976, 7.951, -13.454], [-3.138, 6.525, -13.428], [-4.539, 10.727, -13.382], [-1.076, 0.366, -12.077], [-6.553, 3.127, -12.0], [-1.079, 7.272, -12.065], [-3.917, 8.573, -12.116], [-2.446, 4.494, -11.862], [-3.788, 1.739, -11.423], [-5.243, 5.876, -11.417], [0.324, 3.046, -11.373], [1.611, 5.881, -11.369], [-2.618, 9.556, -9.902], [-2.071, 6.252, -9.662], [-0.238, 10.334, -8.729], [0.598, 2.146, -8.7], [-4.532, 6.276, -8.747], [0.362, 6.207, -8.755], [-4.684, 10.422, -8.627], [-1.896, 2.095, -8.143], [-4.251, 4.236, -7.372], [-4.256, 8.398, -7.301], [0.137, -0.101, -7.339], [0.2, 4.232, -7.308], [-0.022, 8.201, -7.324], [-6.201, 4.138, -5.895], [-6.199, 8.31, -5.824], [2.116, 8.376, -5.988], [-2.057, 4.147, -6.063], [-2.112, 8.276, -5.98], [-2.078, 10.389, -4.298], [-6.233, 6.233, -4.298], [2.078, 6.233, -4.298], [-2.078, 2.078, -4.298], [-2.078, 6.233, -4.298], [-4.156, 2.078, -2.695], [-4.156, 6.233, -2.695], [-4.156, 10.389, -2.695], [0.0, 2.078, -2.695], [0.0, 6.233, -2.695], [-4.156, 4.156, -1.348], [-4.156, 8.311, -1.348], [0.0, 0.0, -1.348], [0.0, 4.156, -1.348], [0.0, 8.311, -1.348], [-6.233, 4.156, 0.0], [-6.233, 8.311, 0.0], [2.078, 8.311, 0.0], [-2.078, 4.156, 0.0], [-2.078, 8.311, 0.0], [-2.078, 10.389, 1.603], [-6.233, 6.233, 1.603], [2.078, 6.233, 1.603], [-2.078, 2.078, 1.603], [-2.078, 6.233, 1.603], [-4.156, 2.078, 3.206], [-4.156, 6.233, 3.206], [-4.156, 10.389, 3.206], [0.0, 2.078, 3.206], [0.0, 6.233, 3.206], [-4.156, 4.156, 4.554], [-4.156, 8.311, 4.554], [0.0, 0.0, 4.554], [0.0, 4.156, 4.554], [0.0, 8.311, 4.554], [-6.231, 4.123, 5.878], [-6.224, 8.33, 6.01], [2.084, 8.355, 5.909], [-2.08, 4.181, 5.93], [-2.093, 8.282, 5.895], [-1.57, 2.13, 7.449], [-2.513, 10.337, 7.423], [-1.419, 6.25, 7.42], [1.433, 6.332, 7.508], [-6.421, 6.185, 7.569], [-0.505, 2.025, 9.962], [-0.714, 9.053, 9.954], [2.248, 7.543, 9.956], [-3.355, 10.468, 9.969], [-6.293, 4.85, 10.013], [-4.809, 7.558, 10.035], [-3.356, 3.412, 9.998], [0.737, 4.765, 10.069], [-2.01, 6.226, 10.05], [0.093, 6.921, 11.432], [-2.721, 1.317, 11.432], [-4.066, 5.52, 11.458], [-1.335, 4.162, 11.481], [-2.69, 8.272, 11.475], [-5.482, 9.673, 11.482], [-5.415, 2.767, 11.521], [-6.835, 6.95, 11.59], [-8.29, 4.13, 11.58], [-0.612, 8.984, 13.083], [-3.39, 3.438, 13.099], [-0.636, 2.057, 13.102], [-3.389, 10.371, 13.093], [-6.164, 4.832, 13.106], [-2.007, 6.216, 13.109], [0.765, 4.841, 13.116], [-4.77, 7.597, 13.119], [2.145, 7.597, 13.128], [-4.085, 5.522, 14.695], [-2.702, 1.368, 14.694], [-5.47, 2.753, 14.697], [0.068, 6.909, 14.697], [-2.699, 8.296, 14.697], [-1.317, 4.136, 14.7], [-5.468, 9.678, 14.702], [-6.856, 6.905, 14.718], [-8.241, 4.136, 14.718], [-2.007, 6.217, 16.302], [0.761, 4.83, 16.305], [-4.776, 7.601, 16.31], [-3.393, 3.446, 16.303], [-0.624, 2.062, 16.304], [-6.163, 4.83, 16.304], [-0.625, 8.985, 16.296], [2.146, 7.599, 16.309], [-3.391, 10.369, 16.303], [-4.086, 5.526, 17.922], [-1.315, 4.142, 17.922], [-6.856, 6.911, 17.927], [-5.472, 2.753, 17.92], [-2.703, 1.367, 17.912], [-8.24, 4.137, 17.922], [-2.7, 8.293, 17.925], [0.069, 6.907, 17.926], [-5.472, 9.677, 17.923]]}, "structure_relaxed_in_r2scan": {"lattice_angstrom": [[4.156, 8.311, 0.0], [-8.311, 4.156, 0.0], [-0.211, -3.197, 36.122]], "species": ["W", "W", "W", "W", "W", "W", "W", "W", "W", "W", "W", "W", "W", "W", "W", "W", "W", "W", "W", "W", "W", "W", "W", "W", "W", "W", "W", "As", "As", "As", "As", "As", "In", "In", "In", "In", "In", "In", "As", "As", "As", "As", "As", "In", "Al", "Al", "Al", "Al", "Al", "As", "As", "As", "As", "As", "In", "In", "In", "In", "In", "As", "As", "As", "As", "As", "Al", "Al", "Al", "Al", "Al", "As", "As", "As", "As", "As", "In", "In", "In", "In", "In", "As", "As", "As", "As", "As", "Al", "Al", "Al", "Al", "Al", "As", "As", "As", "As", "As", "In", "In", "In", "In", "In", "Al", "As", "As", "Al", "Al", "As", "As", "As", "As", "W", "W", "W", "W", "W", "W", "W", "W", "W", "W", "W", "W", "W", "W", "W", "W", "W", "W", "W", "W", "W", "W", "W", "W", "W", "W", "W", "W", "W", "W", "W", "W", "W", "W", "W", "W", "W", "W", "W", "W", "W", "W", "W", "W", "W"], "cartesian_positions_angstrom": [[-5.926, 8.01, -16.57], [-4.534, 3.853, -16.543], [1.006, 8.011, -16.542], [-7.31, 5.241, -16.544], [-0.38, 5.234, -16.555], [-1.76, 2.464, -16.525], [-1.757, 9.399, -16.538], [-3.152, 6.624, -16.545], [-4.535, 10.783, -16.544], [-2.45, 4.54, -14.939], [-6.612, 3.168, -14.92], [-1.066, 0.394, -14.927], [-1.068, 7.31, -14.93], [-3.856, 8.702, -14.935], [0.303, 3.158, -14.91], [-3.823, 1.777, -14.867], [-5.24, 5.941, -14.916], [1.701, 5.931, -14.918], [-4.513, 3.918, -13.369], [-7.362, 5.215, -13.353], [-1.711, 2.479, -13.224], [-1.825, 9.382, -13.377], [-0.426, 5.217, -13.383], [1.05, 7.966, -13.347], [-5.942, 8.04, -13.423], [-3.128, 6.626, -13.371], [-4.488, 10.788, -13.354], [-1.094, 0.301, -11.792], [-6.521, 3.219, -11.829], [-1.022, 7.329, -11.964], [-3.94, 8.653, -11.953], [-2.458, 4.583, -11.772], [-3.944, 1.796, -11.535], [-5.253, 5.936, -11.343], [0.464, 3.215, -11.378], [1.668, 5.984, -11.074], [-2.438, 9.585, -9.738], [-2.057, 6.517, -9.53], [0.001, 10.339, -8.657], [0.556, 2.131, -8.52], [-4.501, 6.235, -8.706], [0.307, 6.171, -8.594], [-4.633, 10.431, -8.65], [-1.698, 2.0, -9.696], [-4.19, 4.192, -7.314], [-4.313, 8.386, -7.293], [0.02, -0.028, -7.294], [0.033, 4.144, -7.203], [0.051, 8.243, -7.241], [-6.227, 4.128, -5.913], [-6.259, 8.304, -5.817], [2.111, 8.338, -5.893], [-2.108, 4.167, -5.942], [-2.126, 8.298, -5.979], [-2.078, 10.389, -4.298], [-6.233, 6.233, -4.298], [2.078, 6.233, -4.298], [-2.078, 2.078, -4.298], [-2.078, 6.233, -4.298], [-4.156, 2.078, -2.695], [-4.156, 6.233, -2.695], [-4.156, 10.389, -2.695], [0.0, 2.078, -2.695], [0.0, 6.233, -2.695], [-4.156, 4.156, -1.348], [-4.156, 8.311, -1.348], [0.0, 0.0, -1.348], [0.0, 4.156, -1.348], [0.0, 8.311, -1.348], [-6.233, 4.156, 0.0], [-6.233, 8.311, 0.0], [2.078, 8.311, 0.0], [-2.078, 4.156, 0.0], [-2.078, 8.311, 0.0], [-2.078, 10.389, 1.603], [-6.233, 6.233, 1.603], [2.078, 6.233, 1.603], [-2.078, 2.078, 1.603], [-2.078, 6.233, 1.603], [-4.156, 2.078, 3.206], [-4.156, 6.233, 3.206], [-4.156, 10.389, 3.206], [0.0, 2.078, 3.206], [0.0, 6.233, 3.206], [-4.156, 4.156, 4.554], [-4.156, 8.311, 4.554], [0.0, 0.0, 4.554], [0.0, 4.156, 4.554], [0.0, 8.311, 4.554], [-6.226, 4.127, 5.873], [-6.235, 8.3, 5.979], [2.083, 8.368, 5.917], [-2.079, 4.176, 5.92], [-2.094, 8.318, 5.889], [-1.644, 2.137, 7.527], [-2.539, 10.367, 7.458], [-1.391, 6.274, 7.385], [1.467, 6.301, 7.487], [-6.273, 6.175, 7.607], [-0.467, 1.998, 9.976], [-0.758, 9.061, 9.948], [2.317, 7.534, 9.97], [-3.32, 10.426, 10.004], [-6.249, 4.83, 10.03], [-4.797, 7.451, 9.958], [-3.251, 3.34, 9.953], [0.78, 4.745, 10.049], [-1.981, 6.214, 10.067], [0.138, 6.928, 11.504], [-2.704, 1.298, 11.537], [-4.036, 5.486, 11.524], [-1.293, 4.142, 11.55], [-2.681, 8.256, 11.561], [-5.46, 9.637, 11.555], [-5.365, 2.759, 11.586], [-6.786, 6.932, 11.649], [-8.241, 4.112, 11.635], [-0.587, 8.967, 13.126], [-3.351, 3.424, 13.137], [-0.601, 2.044, 13.13], [-3.359, 10.351, 13.126], [-6.125, 4.814, 13.14], [-1.971, 6.201, 13.138], [0.793, 4.827, 13.143], [-4.739, 7.586, 13.154], [2.173, 7.579, 13.155], [-4.052, 5.506, 14.751], [-2.667, 1.353, 14.756], [-5.438, 2.735, 14.762], [0.102, 6.892, 14.756], [-2.666, 8.279, 14.759], [-1.281, 4.12, 14.756], [-5.439, 9.664, 14.76], [-6.821, 6.888, 14.771], [-8.206, 4.121, 14.77], [-1.973, 6.2, 16.362], [0.792, 4.816, 16.362], [-4.743, 7.583, 16.363], [-3.361, 3.428, 16.363], [-0.591, 2.045, 16.36], [-6.129, 4.813, 16.357], [-0.59, 8.966, 16.358], [2.175, 7.582, 16.367], [-3.358, 10.352, 16.363], [-4.048, 5.508, 17.975], [-1.281, 4.124, 17.983], [-6.823, 6.895, 17.979], [-5.437, 2.733, 17.98], [-2.671, 1.349, 17.974], [-8.212, 4.119, 17.974], [-2.664, 8.276, 17.987], [0.101, 6.892, 17.986], [-5.44, 9.659, 17.973]]}}, {"contact_face": "(110)", "contact_strains_percent": [1.6, -4.2], "area_angstrom2": 103.6, "formula": "Al23As54In26W91", "electron_barrier_eV": 0.59, "hole_barrier_eV": 0.77, "interface_energy_J_per_m2": 2.16, "rough_electron_barriers_at_the_semiconductors_upper_and_lower_faces_from_the_field_in_its_middle_eV": [0.82, 0.36], "k_mesh": [4, 2, 1], "largest_force_eV_per_angstrom": 0.076, "relaxation_settled": true, "thickest_mixed_layer_angstrom": 0.2, "contact_atoms": 91, "contact_atoms_over_3.6_angstrom_from_the_semiconductors": 60, "structure_from_the_learned_potential": {"lattice_angstrom": [[-8.311, 0.0, 0.0], [-4.156, -12.467, 0.0], [-1.839, 0.312, 38.737]], "species": ["W", "W", "W", "W", "W", "W", "W", "W", "W", "W", "W", "W", "W", "W", "W", "W", "W", "W", "W", "W", "W", "W", "W", "W", "W", "W", "W", "W", "W", "W", "As", "As", "As", "As", "As", "As", "W", "In", "In", "In", "In", "In", "In", "As", "As", "As", "As", "As", "As", "In", "Al", "Al", "Al", "Al", "Al", "Al", "As", "As", "As", "As", "As", "As", "In", "In", "In", "In", "In", "In", "As", "As", "As", "As", "As", "As", "Al", "Al", "Al", "Al", "Al", "Al", "As", "As", "As", "As", "As", "As", "In", "In", "In", "In", "In", "In", "As", "As", "As", "As", "As", "As", "Al", "Al", "Al", "Al", "Al", "Al", "As", "As", "As", "As", "As", "As", "In", "In", "In", "In", "In", "In", "As", "As", "As", "As", "As", "As", "Al", "Al", "Al", "Al", "In", "Al", "As", "As", "As", "As", "As", "As", "W", "W", "W", "W", "W", "W", "W", "W", "W", "W", "W", "W", "W", "W", "W", "W", "W", "W", "W", "W", "W", "W", "W", "W", "W", "W", "W", "W", "W", "W", "W", "W", "W", "W", "W", "W", "W", "W", "W", "W", "W", "W", "W", "W", "W", "W", "W", "W", "W", "W", "W", "W", "W", "W", "W", "W", "W", "W", "W", "W"], "cartesian_positions_angstrom": [[-3.462, -1.254, -16.069], [-3.715, -8.722, -16.06], [-8.123, -3.729, -16.025], [-5.675, -11.232, -16.054], [-8.438, -11.214, -16.012], [-10.063, -6.209, -16.025], [-0.657, -1.247, -16.019], [-4.528, -6.224, -16.022], [-2.588, -3.733, -16.025], [-11.188, -11.224, -15.999], [-6.504, -8.743, -16.007], [-7.311, -6.246, -16.002], [-6.216, -1.24, -15.973], [-9.247, -8.726, -15.984], [-5.374, -3.746, -16.002], [-6.684, -12.499, -13.88], [-2.729, -7.481, -13.834], [-1.631, -2.484, -13.81], [-4.662, -9.992, -13.85], [-7.158, -2.472, -13.707], [-5.518, -7.513, -13.783], [-9.368, -12.468, -13.699], [-9.044, -4.931, -13.77], [-10.191, -9.951, -13.75], [-12.214, -12.456, -13.734], [-8.311, -7.465, -13.712], [-3.55, -4.979, -13.733], [-6.329, -4.984, -13.775], [-4.39, -2.506, -13.805], [-7.43, -9.956, -13.658], [-5.646, -11.386, -11.937], [-6.71, -0.698, -11.727], [-3.519, -8.897, -11.856], [-1.984, -6.038, -11.875], [-6.839, -8.187, -11.639], [-5.033, -3.904, -11.722], [-4.57, -6.443, -11.649], [-3.143, -1.448, -11.415], [-8.903, -3.019, -11.251], [-7.393, -5.565, -11.097], [-9.471, -10.587, -11.136], [-6.05, -10.073, -9.677], [-6.198, -2.262, -9.601], [-4.668, -6.312, -8.784], [-8.417, -10.412, -8.68], [-8.557, -2.118, -8.58], [-3.792, -1.987, -8.724], [-3.726, -10.352, -8.658], [-8.063, -6.203, -8.478], [-10.494, -6.26, -9.195], [-8.326, -8.353, -7.229], [-8.317, -4.109, -7.15], [-4.178, -8.37, -7.281], [-4.16, -4.175, -7.395], [-4.132, -0.0, -7.264], [0.002, 0.087, -7.301], [-10.411, -8.281, -5.912], [-2.138, -4.182, -5.919], [-6.24, -8.339, -5.906], [-6.182, -4.128, -5.922], [-10.383, -12.49, -5.933], [-6.215, -12.449, -5.916], [-10.389, -10.389, -4.298], [-2.078, -6.233, -4.298], [-6.233, -10.389, -4.298], [-6.233, -6.233, -4.298], [-6.233, -2.078, -4.298], [-2.078, -2.078, -4.298], [-8.311, -10.389, -2.695], [-8.311, -6.233, -2.695], [-4.156, -10.389, -2.695], [-4.156, -6.233, -2.695], [-4.156, -2.078, -2.695], [-8.311, -2.078, -2.695], [-8.311, -8.311, -1.348], [-8.311, -4.156, -1.348], [-4.156, -8.311, -1.348], [-4.156, -4.156, -1.348], [-4.156, 0.0, -1.348], [0.0, 0.0, -1.348], [-10.389, -8.311, 0.0], [-2.078, -4.156, 0.0], [-6.233, -8.311, 0.0], [-6.233, -4.156, 0.0], [-10.389, -12.467, 0.0], [-6.233, -12.467, 0.0], [-10.389, -10.389, 1.603], [-2.078, -6.233, 1.603], [-6.233, -10.389, 1.603], [-6.233, -6.233, 1.603], [-6.233, -2.078, 1.603], [-2.078, -2.078, 1.603], [-8.311, -10.389, 3.206], [-8.311, -6.233, 3.206], [-4.156, -10.389, 3.206], [-4.156, -6.233, 3.206], [-4.156, -2.078, 3.206], [-8.311, -2.078, 3.206], [-8.311, -8.311, 4.554], [-8.311, -4.156, 4.554], [-4.156, -8.311, 4.554], [-4.156, -4.156, 4.554], [-4.156, 0.0, 4.554], [0.0, 0.0, 4.554], [-10.385, -8.353, 5.87], [-2.105, -4.218, 5.899], [-6.239, -8.293, 5.871], [-6.226, -4.205, 5.957], [-10.383, -12.426, 5.946], [-6.22, -12.412, 5.89], [-2.11, -2.078, 7.373], [-6.192, -2.076, 7.484], [-2.154, -6.33, 7.511], [-6.172, -10.314, 7.524], [-6.418, -6.309, 7.59], [-10.22, -10.336, 7.598], [-8.363, -1.881, 8.946], [-4.26, -6.653, 9.131], [-4.08, -2.183, 9.126], [-8.135, -10.628, 9.169], [-4.063, -10.069, 9.174], [-8.507, -6.03, 9.178], [-8.332, -8.337, 9.895], [-4.181, -4.445, 9.998], [-4.122, -12.244, 10.133], [-4.162, -8.376, 11.146], [-8.479, -3.087, 11.214], [-3.946, -1.565, 11.502], [-6.384, -0.066, 11.666], [-9.848, -9.196, 11.695], [-5.963, -4.333, 11.694], [-6.798, -7.6, 11.703], [-6.0, -12.073, 11.737], [-2.498, -4.765, 11.793], [-8.035, -0.909, 13.616], [-10.25, -10.878, 13.615], [-4.422, -3.436, 13.614], [-6.392, -5.931, 13.633], [-8.324, -8.408, 13.65], [-5.5, -8.438, 13.684], [-2.842, -8.387, 13.688], [-7.475, -10.896, 13.685], [-9.178, -5.924, 13.698], [-4.714, -10.885, 13.7], [-1.641, -3.374, 13.728], [-7.222, -3.391, 13.724], [-3.632, -5.952, 13.741], [-5.254, -0.965, 13.732], [-2.516, -0.968, 13.744], [-8.172, -4.682, 15.912], [-6.539, -9.671, 15.912], [-11.231, -12.16, 15.913], [-10.102, -7.153, 15.918], [-8.466, -12.138, 15.919], [-5.673, -12.152, 15.925], [-2.654, -4.669, 15.932], [-5.409, -4.667, 15.933], [-6.239, -2.182, 15.936], [-9.304, -9.647, 15.93], [-7.343, -7.179, 15.935], [-3.738, -9.664, 15.94], [-4.598, -7.168, 15.954], [-9.005, -2.169, 15.961], [-3.475, -2.186, 15.966], [-7.212, -3.43, 18.197], [-4.442, -3.428, 18.193], [-5.278, -0.928, 18.194], [-10.26, -10.907, 18.19], [-1.664, -3.43, 18.195], [-2.506, -0.93, 18.195], [-7.492, -10.907, 18.185], [-8.324, -8.414, 18.186], [-8.044, -0.933, 18.189], [-4.72, -10.906, 18.189], [-5.551, -8.417, 18.189], [-6.386, -5.919, 18.193], [-11.091, -8.413, 18.193], [-3.609, -5.923, 18.195], [-9.153, -5.919, 18.188], [-6.249, -2.178, 20.456], [-3.47, -2.182, 20.455], [-8.463, -12.153, 20.451], [-9.3, -9.657, 20.464], [-9.011, -2.18, 20.465], [-5.684, -12.154, 20.46], [-6.522, -9.661, 20.449], [-7.358, -7.167, 20.452], [-11.241, -12.149, 20.459], [-3.749, -9.659, 20.459], [-4.578, -7.168, 20.454], [-5.411, -4.673, 20.458], [-10.118, -7.166, 20.463], [-2.634, -4.674, 20.462], [-8.178, -4.677, 20.46]]}, "structure_relaxed_in_r2scan": {"lattice_angstrom": [[-8.311, 0.0, 0.0], [-4.156, -12.467, 0.0], [-1.863, 0.317, 38.762]], "species": ["W", "W", "W", "W", "W", "W", "W", "W", "W", "W", "W", "W", "W", "W", "W", "W", "W", "W", "W", "W", "W", "W", "W", "W", "W", "W", "W", "W", "W", "W", "As", "As", "As", "As", "As", "As", "W", "In", "In", "In", "In", "In", "In", "As", "As", "As", "As", "As", "As", "In", "Al", "Al", "Al", "Al", "Al", "Al", "As", "As", "As", "As", "As", "As", "In", "In", "In", "In", "In", "In", "As", "As", "As", "As", "As", "As", "Al", "Al", "Al", "Al", "Al", "Al", "As", "As", "As", "As", "As", "As", "In", "In", "In", "In", "In", "In", "As", "As", "As", "As", "As", "As", "Al", "Al", "Al", "Al", "Al", "Al", "As", "As", "As", "As", "As", "As", "In", "In", "In", "In", "In", "In", "As", "As", "As", "As", "As", "As", "Al", "Al", "Al", "Al", "In", "Al", "As", "As", "As", "As", "As", "As", "W", "W", "W", "W", "W", "W", "W", "W", "W", "W", "W", "W", "W", "W", "W", "W", "W", "W", "W", "W", "W", "W", "W", "W", "W", "W", "W", "W", "W", "W", "W", "W", "W", "W", "W", "W", "W", "W", "W", "W", "W", "W", "W", "W", "W", "W", "W", "W", "W", "W", "W", "W", "W", "W", "W", "W", "W", "W", "W", "W"], "cartesian_positions_angstrom": [[-3.432, -1.255, -16.074], [-3.696, -8.737, -16.075], [-8.102, -3.742, -16.04], [-5.65, -11.24, -16.064], [-8.41, -11.225, -16.026], [-10.044, -6.217, -16.036], [-0.629, -1.248, -16.032], [-4.501, -6.232, -16.052], [-2.565, -3.732, -16.058], [-11.159, -11.231, -16.013], [-6.478, -8.75, -16.035], [-7.283, -6.255, -16.027], [-6.19, -1.253, -15.994], [-9.224, -8.726, -16.007], [-5.347, -3.753, -16.029], [-6.644, -12.489, -13.869], [-2.72, -7.511, -13.857], [-1.608, -2.493, -13.824], [-4.639, -10.004, -13.84], [-7.147, -2.485, -13.737], [-5.489, -7.517, -13.807], [-9.363, -12.474, -13.701], [-9.03, -4.956, -13.792], [-10.188, -9.962, -13.776], [-12.173, -12.459, -13.771], [-8.271, -7.488, -13.727], [-3.517, -4.996, -13.772], [-6.294, -4.997, -13.815], [-4.371, -2.531, -13.832], [-7.425, -9.948, -13.709], [-5.64, -11.387, -11.9], [-6.719, -0.695, -11.698], [-3.43, -8.954, -11.825], [-1.938, -6.071, -11.872], [-6.782, -8.045, -11.598], [-5.001, -3.896, -11.749], [-4.53, -6.4, -11.679], [-3.202, -1.441, -11.448], [-8.918, -2.922, -11.229], [-7.377, -5.408, -11.087], [-9.256, -10.655, -11.233], [-6.06, -9.977, -9.679], [-6.24, -2.376, -9.629], [-4.639, -6.294, -8.786], [-8.449, -10.405, -8.693], [-8.596, -2.086, -8.554], [-3.811, -2.003, -8.758], [-3.741, -10.329, -8.637], [-8.012, -6.23, -8.454], [-10.444, -6.365, -9.209], [-8.36, -8.343, -7.204], [-8.348, -4.12, -7.156], [-4.21, -8.366, -7.266], [-4.172, -4.178, -7.395], [-4.15, -0.013, -7.292], [-0.026, 0.11, -7.281], [-10.442, -8.289, -5.889], [-2.159, -4.174, -5.905], [-6.266, -8.338, -5.888], [-6.199, -4.13, -5.919], [-10.389, -12.485, -5.931], [-6.248, -12.447, -5.906], [-10.389, -10.389, -4.298], [-2.078, -6.233, -4.298], [-6.233, -10.389, -4.298], [-6.233, -6.233, -4.298], [-6.233, -2.078, -4.298], [-2.078, -2.078, -4.298], [-8.311, -10.389, -2.695], [-8.311, -6.233, -2.695], [-4.156, -10.389, -2.695], [-4.156, -6.233, -2.695], [-4.156, -2.078, -2.695], [-8.311, -2.078, -2.695], [-8.311, -8.311, -1.348], [-8.311, -4.156, -1.348], [-4.156, -8.311, -1.348], [-4.156, -4.156, -1.348], [-4.156, 0.0, -1.348], [0.0, 0.0, -1.348], [-10.389, -8.311, 0.0], [-2.078, -4.156, 0.0], [-6.233, -8.311, 0.0], [-6.233, -4.156, 0.0], [-10.389, -12.467, 0.0], [-6.233, -12.467, 0.0], [-10.389, -10.389, 1.603], [-2.078, -6.233, 1.603], [-6.233, -10.389, 1.603], [-6.233, -6.233, 1.603], [-6.233, -2.078, 1.603], [-2.078, -2.078, 1.603], [-8.311, -10.389, 3.206], [-8.311, -6.233, 3.206], [-4.156, -10.389, 3.206], [-4.156, -6.233, 3.206], [-4.156, -2.078, 3.206], [-8.311, -2.078, 3.206], [-8.311, -8.311, 4.554], [-8.311, -4.156, 4.554], [-4.156, -8.311, 4.554], [-4.156, -4.156, 4.554], [-4.156, 0.0, 4.554], [0.0, 0.0, 4.554], [-10.389, -8.344, 5.864], [-2.105, -4.206, 5.9], [-6.235, -8.286, 5.865], [-6.227, -4.199, 5.957], [-10.381, -12.423, 5.948], [-6.22, -12.414, 5.89], [-2.12, -2.073, 7.398], [-6.182, -2.076, 7.506], [-2.157, -6.318, 7.511], [-6.161, -10.313, 7.517], [-6.435, -6.306, 7.591], [-10.202, -10.327, 7.593], [-8.363, -1.841, 8.962], [-4.276, -6.635, 9.124], [-4.081, -2.223, 9.153], [-8.123, -10.607, 9.155], [-4.045, -10.058, 9.158], [-8.515, -6.034, 9.175], [-8.335, -8.331, 9.91], [-4.175, -4.462, 10.074], [-4.137, -12.204, 10.175], [-4.16, -8.36, 11.138], [-8.525, -2.958, 11.263], [-3.919, -1.542, 11.512], [-6.373, -0.081, 11.668], [-9.848, -9.23, 11.695], [-6.015, -4.317, 11.687], [-6.792, -7.571, 11.703], [-6.078, -11.994, 11.697], [-2.39, -4.877, 11.744], [-8.017, -0.913, 13.627], [-10.247, -10.89, 13.659], [-4.456, -3.436, 13.62], [-6.39, -5.926, 13.672], [-8.323, -8.407, 13.68], [-5.496, -8.441, 13.673], [-2.839, -8.387, 13.674], [-7.481, -10.885, 13.676], [-9.163, -5.933, 13.688], [-4.728, -10.896, 13.706], [-1.654, -3.398, 13.711], [-7.234, -3.408, 13.728], [-3.614, -5.941, 13.735], [-5.251, -0.958, 13.74], [-2.516, -0.947, 13.73], [-8.183, -4.677, 15.922], [-6.537, -9.665, 15.922], [-11.236, -12.159, 15.923], [-10.112, -7.161, 15.926], [-8.462, -12.143, 15.926], [-5.682, -12.144, 15.927], [-2.651, -4.677, 15.93], [-5.407, -4.666, 15.931], [-6.245, -2.18, 15.935], [-9.302, -9.649, 15.929], [-7.345, -7.176, 15.936], [-3.74, -9.664, 15.941], [-4.597, -7.171, 15.951], [-9.017, -2.164, 15.952], [-3.468, -2.191, 15.96], [-7.216, -3.426, 18.201], [-4.446, -3.428, 18.193], [-5.277, -0.932, 18.202], [-10.26, -10.909, 18.199], [-1.668, -3.428, 18.201], [-2.508, -0.928, 18.199], [-7.491, -10.906, 18.194], [-8.325, -8.414, 18.198], [-8.046, -0.929, 18.19], [-4.72, -10.905, 18.196], [-5.552, -8.414, 18.196], [-6.387, -5.917, 18.198], [-11.089, -8.412, 18.199], [-3.611, -5.918, 18.2], [-9.154, -5.918, 18.192], [-6.25, -2.177, 20.455], [-3.473, -2.182, 20.463], [-8.46, -12.154, 20.463], [-9.3, -9.659, 20.47], [-9.009, -2.178, 20.47], [-5.685, -12.153, 20.466], [-6.521, -9.661, 20.455], [-7.359, -7.173, 20.451], [-11.237, -12.151, 20.463], [-3.749, -9.66, 20.463], [-4.573, -7.164, 20.46], [-5.412, -4.672, 20.462], [-10.124, -7.169, 20.461], [-2.631, -4.67, 20.459], [-8.183, -4.679, 20.464]]}}], "notes_on_the_results": {"notes": ["in cells 1 and 4 the two interfaces together are rich in the semiconductor's anions, as the search could choose among a face's endings and add atoms; a real contact with fewer to draw on could have another barrier", "at electron barriers under 0.08 eV the Fermi level is inside r²SCAN's own conduction band, whose electrons may hold the barrier up", "the search could add or remove atoms at the chemical potentials given, as if from a reservoir, and the interface energy includes what that gained; had the two crystals been their only source, with pure elements left over or the alloy's proportions shifted, the same cells would give 2.20 J/m², or less if those elements reacted in turn", "along (001) this ordered alloy is a stack of pure planes, and the search tried only three of each face's four endings, so which parent compound's layer meets the contact, and a surplus of up to a plane, may come from that limit or from only a slight preference"]}, "run_times": ["structure search with the learned potential PET-MAD, 5 runs (153 to 195 atoms): 449 to 836 s each on 16 vCPUs (AMD EPYC, Intel Xeon).", "r²SCAN relaxation in our DFT code, 2 runs (153 to 160 atoms): 1,010 to 1,988 s each on 16 vCPUs (AMD EPYC).", "r²SCAN single point in our DFT code (160 atoms): 585 s on 60 vCPUs (AMD EPYC).", "r²SCAN relaxation in our DFT code, 2 runs (194 to 195 atoms): 490 to 759 s each on 60 vCPUs (AMD EPYC).", "r²SCAN single point in our DFT code, 3 runs (153 to 195 atoms): 202 to 211 s each on 60 vCPUs (AMD EPYC)."]}